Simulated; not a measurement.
{"formula": "Cu6GeNbS8", "space_group": "P6_3mc", "property": "lattice thermal conductivity", "of": {"temperature_K": 300}, "method": {"name": "the phonons' Boltzmann equation with three-phonon, four-phonon and isotope scattering but none by electrons, and wave-like tunnelling between branches, on forces from r²SCAN", "program": "The DFT code, phono3py 4.13 and FourPhonon 1.3, with our own scripts for the force constants", "known_error": "In our test on six metals, against the lattice's part in published calculations that have the electrons' scattering, three came within 15% and three were about 2 to 4 times too high, and four carbides and nitrides that we checked for their high values were 4 to 9 times too high."}, "notes": ["The crystal is taken as perfectly ordered, and any mixing of its elements on one kind of site, as in a solid solution, would usually lower the conductivity, and greatly if their masses differ widely.", "The conductivity is a mean over directions, for the perfect lattice as it is at 0 K, whether or not that survives to this temperature.", "The force constants were fitted to the forces in 46 randomly displaced supercells, without the long-range forces of Born charges, which need a gap.", "In r²SCAN the crystal has no gap, or one of under 0.1 eV. Heat that electrons carry, which is most of a good metal's, is left out, and so is their scattering of phonons. In our test, InAs, InSb and black phosphorus, whose calculated gaps are under 0.1 eV, came within 13% of their measured conductivities. Cu, TiC and θ-TaN came within 15% of the lattice's part in published calculations that have that scattering, but W was 4 times as high. Al was about 2 to 3.5 times as high as published even without it. TiN, HfN, TaC and NbC, which were checked for their high values, were 4 to 9 times as high as published lattice parts.", "The strongest bonds set the cubic forces' share, which says little of a loosely held atom.", "The carriers' medians are weighted by the heat that each mode carries, and that of the free path needn't be the product of the other two. These medians follow whichever modes still carry the heat, so more scattering can raise them.", "Branches are counted from the lowest at each wavevector.", "The phonons' mesh has 147 wavevectors, and a listed mode's share of the heat is that of all its equivalent wavevectors together. The modes nearest Γ also stand for the longer waves that the mesh misses, so their shares, and those of the lowest frequencies, depend on the mesh.", "Tunnelling between branches is in the conductivity, and is left out of the shares of the heat and of the medians.", "An element's sites are numbered in the order in which the structure lists them.", "The heat capacity and the diffusivity too are the vibrations' alone.", "The supercells' electrons are smeared by 0.2 eV, which weakens any anomaly that comes from the Fermi surface.", "Wavevectors q are in the reciprocal axes of the conventional cell."], "caution": "Some of these results are doubtful; see the notes after them.", "values": {"conductivity_W_per_m_K": 4.8, "conductivity_by_axis_W_per_m_K": {"a": 5.2, "b": 5.2, "c": 4.0}, "isotopically_pure_conductivity_W_per_m_K": 4.8, "conductivity_in_100_nm_grains_W_per_m_K": 2.1, "conductivity_by_axis_within_one_100_nm_grain_W_per_m_K": {"a": 2.1, "b": 2.1, "c": 1.9}, "frequency_below_which_heat_is_carried_in_100_nm_grains_cm-1": {"50%": 42, "90%": 67}, "percent_of_heat_by_the_lowest_three_branches_in_100_nm_grains": 68, "lattice_thermal_diffusivity_mm2_per_s": 2.4, "isochoric_heat_capacity_MJ_per_m3_K": 1.98, "heat_carriers": {"median_free_path_nm": 140, "median_speed_km_per_s": 2.2, "median_lifetime_ps": 57, "percent_of_heat_capacity_that_carries_half_the_heat": 0.39}, "frequency_below_which_heat_is_carried_cm-1": {"50%": 33, "90%": 52}, "percent_of_heat_by_frequency_cm-1": {"0 to 20": 19, "20 to 30": 20, "30 to 40": 27, "40 to 50": 17, "50 to 60": 11, "60 to 70": 2, "over 70": 4}, "percent_of_heat_by_branch": {"1": 31, "2": 31, "3": 17, "4": 6, "5": 10, "6": 1, "7 to 96": 5}, "modes_that_carry_the_most_heat": [{"branch": 3, "at": "q = (1/7, 0, 0)", "equivalent_wavevectors": 6, "frequency_cm-1": 34, "speed_km_per_s": 4.3, "lifetime_ps": 74, "percent_of_heat": 13.0}, {"branch": 2, "at": "q = (1/7, 0, 0)", "equivalent_wavevectors": 6, "frequency_cm-1": 17, "speed_km_per_s": 2.3, "lifetime_ps": 180, "percent_of_heat": 8.8}, {"branch": 1, "at": "q = (1/7, 0, 0)", "equivalent_wavevectors": 6, "frequency_cm-1": 17, "speed_km_per_s": 2.2, "lifetime_ps": 190, "percent_of_heat": 8.5}, {"branch": 2, "at": "q = (1/7, 0, 1/3)", "equivalent_wavevectors": 12, "frequency_cm-1": 30, "speed_km_per_s": 2.4, "lifetime_ps": 66, "percent_of_heat": 8.1}, {"branch": 1, "at": "q = (1/7, 0, 1/3)", "equivalent_wavevectors": 12, "frequency_cm-1": 26, "speed_km_per_s": 2.1, "lifetime_ps": 75, "percent_of_heat": 6.8}, {"branch": 5, "at": "q = (1/7, 0, 1/3)", "equivalent_wavevectors": 12, "frequency_cm-1": 52, "speed_km_per_s": 3.7, "lifetime_ps": 21, "percent_of_heat": 5.9}, {"branch": 5, "at": "q = (0, 0, 1/3)", "equivalent_wavevectors": 2, "frequency_cm-1": 44, "speed_km_per_s": 4.5, "lifetime_ps": 36, "percent_of_heat": 3.6}, {"branch": 1, "at": "q = (1/7, 1/7, 1/3)", "equivalent_wavevectors": 12, "frequency_cm-1": 35, "speed_km_per_s": 2.1, "lifetime_ps": 51, "percent_of_heat": 3.5}], "heat_capacity_weighted_anharmonic_linewidth_percent_of_frequency": 2.9, "cubic_forces_at_classical_thermal_displacements_percent_of_harmonic": 21, "four_phonon_percent_of_heat_carrying_phonons_scattering": 12, "tunnelling_percent_of_conductivity": 3}, "structure": {"cell": {"a": 7.506, "c": 12.412}, "sites": [["Cu", "6c", 0.1598, 0.8402, 0], ["Cu", "6c", 0.4954, 0.5046, 0.2459], ["Ge", "2a", 0, 0, 0.2468], ["Nb", "2b", "1/3", "2/3", 0.8743], ["S", "2a", 0, 0, 0.4285], ["S", "2b", "1/3", "2/3", 0.6882], ["S", "6c", 0.1645, 0.8355, 0.183], ["S", "6c", 0.5008, 0.4992, 0.9356]], "relaxed_in": "r²SCAN", "starting_structure": "a guess, made by putting other elements into another crystal's structure, and relaxing or resizing it with learned potentials"}, "ground_state": {"method": "r²SCAN", "program": "dft", "energy_above_hull_meV_per_atom": 21, "magnetic_order": "none"}, "notes_on_the_results": {"notes": ["Its phonons live so long that scattering by electrons, which is left out, may well dominate. So the conductivity may be several times too high, and fall too fast with temperature.", "The conductivity would be 13% higher without four-phonon scattering, and unchanged in the relaxation-time approximation.", "Our own correction for the longest sound waves, which phono3py's mesh samples poorly, gives 21% of the conductivity.", "The grains' walls are taken to scatter every phonon. The conductivity in grains includes 0.17 W/(m K) of tunnelling, which was calculated again with the walls' scattering added to the modes' widths. The values by axis within one grain include tunnelling.", "Tunnelling isn't calculated again for the mean values without four-phonon scattering and with one isotope of each element, but is held at 0.17 W/(m K).", "By the fitted force constants, the lowest optical mode at Γ is 42 cm⁻¹, moving the atoms mostly perpendicular to c, with 53% of its kinetic energy on Cu (38% on Cu2 and 15% on Cu1), 28% on S (10% on S4) and 13% on Nb; and the lowest mode of the waves that double the cell, at A, is 28 cm⁻¹, moving the atoms mostly perpendicular to c, with 49% of its kinetic energy on Cu (27% on Cu2 and 23% on Cu1), 31% on S (12% on S4 and 11% on S3) and 12% on Nb. Under 40 cm⁻¹ the fit can be off by tens of cm⁻¹, and can hide a weak instability. A mode can be low because its atoms are heavy, so these shares needn't show which atom is held most loosely.", "A separate calculation of its harmonic spectrum, by frozen waves, found no imaginary mode at its own wavevectors.", "The remaining notes are on the crystal's structure and ground state.", "The ground state's Fermi level lies about 0.3 eV below a gap of about 1.0 eV, with 2 holes between them for every 32 atoms."]}, "run_times": {"this_property": ["Drawing of randomly displaced supercells: 4 s on 4 vCPUs (Intel Xeon).", "r²SCAN single point, 50 runs: from 18 s (96 atoms, 2×2×2 k-mesh) to 7.0 min (160 atoms, 18 k-points) on 16 vCPUs, summing to 2.0 h.", "phono3py and FourPhonon, phonon Boltzmann transport with three-phonon scattering and randomly sampled four-phonon processes, after a fit of force constants to given forces (32 atoms, 147 three-phonon q-points): 3.0 min on 16 vCPUs (Intel Xeon).", "Together these used 33 vCPU-hours."]}}